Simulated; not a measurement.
{"formula": "LaCoIr", "space_group": "C2/m", "property": "electric field gradients and quadrupole couplings", "method": {"name": "r²SCAN", "program": "dft", "known_error": "These runs use the DFT code's usual PAW data, as the ground state did."}, "notes": ["The gradients are for atoms at rest. Vzz is the tensor's principal value of largest size. A coupling is the size of eQVzz/h, for the isotope's tabulated quadrupole moment Q (Stone, IAEA, INDC(NDS)-0833, 2021). A site's number counts its element's sites in the structure's order.", "Spin–orbit coupling is left out, which can move the gradients at and beside Ir. In our tests it moved some heavy elements' by next to nothing, and Bi's in Bi₂Se₃ by over half.", "The gradients are those of the magnetic state, whose order, uneven filling of the orbitals or slight distortion can give a site a gradient or an asymmetry that the structure's symmetry forbids. Where it makes a site's atoms differ, the largest is given. An NQR line leaves out the hyperfine field of that order, which would split it.", "The remaining notes are on the crystal's structure and ground state.", "r²SCAN puts the magnetic metals Cr, Fe and Co too low in energy beside many of their compounds, so one that has been made can seem unstable, most of all where that element is among its competing phases.", "r²SCAN can give a metal moments that are too large, or that the real one lacks, and can choose the wrong order."], "caution": "Some of these results are doubtful; see the notes after them.", "values": {"sites": {"La": {"Vzz_1e21_V_per_m2": -3.2, "asymmetry": 0.21, "isotope": "139La", "quadrupole_coupling_size_MHz": 15.9, "highest_NQR_line_MHz": 3.4}, "Co": {"Vzz_1e21_V_per_m2": -3.48, "asymmetry": 0.61, "isotope": "59Co", "quadrupole_coupling_size_MHz": 35.3, "highest_NQR_line_MHz": 7.28}, "Ir1": {"Vzz_1e21_V_per_m2": -25.5, "asymmetry": 0.7, "Vzz_axis": "at 37° to its shortest bond (to Co)", "isotope": "191Ir", "quadrupole_coupling_size_MHz": 502, "highest_NQR_line_MHz": 271}, "Ir2": {"Vzz_1e21_V_per_m2": -36.1, "asymmetry": 0.27, "Vzz_axis": "at 36° to its shortest bond (to Co)", "isotope": "191Ir", "quadrupole_coupling_size_MHz": 712, "highest_NQR_line_MHz": 360}}}, "structure": {"cell": {"a": 9.134, "b": 5.057, "c": 5.637, "beta": 123.44}, "sites": [["La", "4i", 0.3783, 0, 0.6369], ["Co", "4e", 0.25, 0.25, 0], ["Ir", "2a", 0, 0, 0], ["Ir", "2c", 0, 0, 0.5]], "relaxed_in": "r²SCAN", "starting_structure": "a calculated one from the Alexandria database"}, "ground_state": {"method": "r²SCAN", "program": "dft", "energy_above_hull_meV_per_atom": 109, "magnetic_order": "antiferromagnetic"}, "notes_on_the_results": {"notes": ["By Löwdin's projections in the DFT code, Ir1's d orbitals hold 8.03 electrons, and dxy + dx²−y² − (dxz + dyz)/2 − dz² is +0.16, with z along the axis of Vzz; Ir2's d orbitals hold 8.11 electrons, and dxy + dx²−y² − (dxz + dyz)/2 − dz² is +0.18, with z along the axis of Vzz. These counts move charge from anions to cations, so they compare only between sites with like neighbours, and to about 0.03 electron. A positive imbalance makes Vzz more positive, but uneven p orbitals, which aren't counted, often outweigh it.", "The gradient at Ir1 and Ir2 is less sure than the known error says.", "At La and Co, a coarser mesh of k-points may change the gradient by up to a quarter, or by 0.04 × 10²¹ V/m² where it is small.", "The remaining notes are on the crystal's structure and ground state.", "The crystal's relaxation began in space group Imma with 6 atoms in the primitive cell, and didn't keep that symmetry.", "Against the structure on which the magnetic orders were first compared, the lowest one's relaxation strains the crystal by up to 5.2% and shifts atoms by up to 0.05 Å."]}, "run_times": {"this_property": ["r²SCAN single point with electric field gradients (12 atoms, 980 k-points, spin-polarised): 2.5 min on 16 vCPUs (Intel Xeon).", "r²SCAN single point with electric field gradients on a coarser k-mesh as a check (12 atoms, 500 k-points, spin-polarised): 85 s on 16 vCPUs (Intel Xeon).", "r²SCAN single point (12 atoms, 500 k-points, spin-polarised): 60 s on 16 vCPUs (AMD EPYC).", "Together these used 79 vCPU-minutes."]}}